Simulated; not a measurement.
{"formula": "ZrW4O12", "space_group": "I4/mmm", "property": "magnetic ground state among collinear orders", "method": {"name": "r²SCAN", "program": "dft", "known_error": "On oxides and halides that come out as metals without a U in our tests, it told rightly whether a magnet has a net moment or is an antiferromagnet in 25 of 44, and gave moments to 32 of 38 that have no magnetic order. Its competing phases and elements may have used any of our builds. Put on one zero, their energies agreed within 0.13 meV per atom in nine of ten, but about one magnetic run in fifty ended in another state."}, "notes": ["The values leave out spin–orbit coupling."], "caution": "Some of these results are doubtful; see the notes after them.", "values": {"magnetic_order": "none", "kind_of_order_is_decided_in_this_method": true, "net_moment_μB_per_formula_unit": 0.0}, "structure": {"cell": {"a": 7.61, "c": 7.296}, "sites": [["Zr", "2a", 0, 0, 0], ["W", "8f", 0.25, 0.25, 0.25], ["O", "8h", 0.298, 0.298, 0], ["O", "16n", 0, 0.2431, 0.1878]], "relaxed_in": "r²SCAN", "starting_structure": "a calculated one from the Alexandria database"}, "ground_state": {"method": "r²SCAN", "program": "dft", "energy_above_hull_meV_per_atom": 118}, "notes_on_the_results": {"notes": ["In r²SCAN+U the crystal comes out antiferromagnetic instead.", "No lower state came from starting with parallel or opposed spins."]}}